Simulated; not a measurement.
{"formula": "CdS", "space_group": "F-43m", "property": "a dopant's or impurity's charge states, levels and formation energy", "of": {"defect": "W on Cd's site"}, "series": ["Guests on Cd's site in CdS (F-43m)", "W on Cd's site in different crystals"], "results": {"r²SCAN": {"method": {"name": "r²SCAN supercell at one k-point, searched from several starting structures in PBEsol, corrected for its size, and set against HSE06's band edges, with the energies of the states that are stable or nearly so from a larger supercell of 128 atoms", "program": "VASP 6.6.1 for the supercells and the alignment of the band edges, and our DFT code for the host's permittivities, gap in HSE06 and competing phases, with our own scripts for the search, the relaxations and the size correction", "known_error": "As it's run here, against 33 measured levels of 4d and 5d metals on a site (21 in Si or Ge), this method was 0.18 eV off on average, or 14% of the gap (35% at worst), and mostly too high, where guessing mid-gap is 26% off. Any that it didn't find in the gap (5) count as at its edge. That passed our mark. The tests of the method as it's run here weren't blind: the calculation, and our rules for which values count, were refined after results on those cases had been seen, though nothing was fitted to them. Formation energies were checked only for 8 interstitial 3d metals in Si, and were 0.43 eV (16%) from measured ones on average, and mostly too low.", "formation_energies": "They are VASP's, all lowered by 0.09 eV, which is our DFT code's difference from it on single points at a charge of +2, each with its own elements. That is because VASP's PAW files here are lighter."}, "values": {"host_band_gap_in_HSE06_eV": 2.11, "stable_charges": [4, 3, 2, 1, 0], "further_charges_may_be_stable": true, "transition_levels": [{"charges": "+4/+3", "above_valence_band_eV": 0.11, "below_conduction_band_eV": 2.0}, {"charges": "+3/+2", "above_valence_band_eV": 0.34, "below_conduction_band_eV": 1.76}, {"charges": "+2/+1", "above_valence_band_eV": 1.82, "below_conduction_band_eV": 0.29}, {"charges": "+1/0", "above_valence_band_eV": null, "below_conduction_band_eV": null}], "formation_energy_with_fermi_level_at_valence_band_top_eV": {"+4": -0.69, "+3": -0.59, "+2": -0.24, "+1": 1.57, "0": null}, "formation_energy_with_fermi_level_in_mid_gap_eV": 1.86, "growth_for_these_energies": {"favours_the_defect": "most", "chemical_potentials_from_elements_at_0_K_eV": {"W": 0.0, "Cd": -0.26}, "in_equilibrium_with": ["elemental W", "solid WS₂ from the Materials Project"]}, "unpaired_electrons": {"+4": 0, "+3": 1, "+2": 2, "+1": null}}, "bader_charges": {"method": "Bader's partition of r²SCAN's density in our DFT code, on VASP's structures and spins, in units of e. They are usually much smaller than formal charges.", "by_the_cell's_charge": {"+4": {"guest": 1.91, "atom_that_it_replaces": 0.94, "nearest_neighbours": [{"element": "S", "count": 4, "mean_charge": -0.76, "in_the_perfect_crystal": -0.94}]}, "+3": {"guest": 1.79, "atom_that_it_replaces": 0.94, "nearest_neighbours": [{"element": "S", "count": 4, "mean_charge": -0.83, "in_the_perfect_crystal": -0.94}]}, "+2": {"guest": 1.64, "atom_that_it_replaces": 0.94, "nearest_neighbours": [{"element": "S", "count": 4, "mean_charge": -0.9, "in_the_perfect_crystal": -0.94}]}, "+1": {"guest": 1.47, "atom_that_it_replaces": 0.94, "nearest_neighbours": [{"element": "S", "count": 4, "mean_charge": -0.93, "in_the_perfect_crystal": -0.94}]}}}, "second_code": {"method": "Our DFT code repeated the stable states in r²SCAN as single points on VASP's structures and spins, with its own PAW files and its own energies of the elements. It then searched each for a lower electronic state, with the spin free and the atoms held. The structures, the band edges, any change in a larger supercell and any hydrogen-like estimate are taken from the first calculation, so those aren't checked.", "levels_above_valence_band": {"(+4/+3)": {"VASP_eV": 0.11, "dft_eV": 0.14, "difference_as_percent_of_the_gap": 1.8}, "(+3/+2)": {"VASP_eV": 0.34, "dft_eV": 0.39, "difference_as_percent_of_the_gap": 2.0}, "(+2/+1)": {"VASP_eV": 1.82, "dft_eV": 1.85, "difference_as_percent_of_the_gap": 1.3}}, "formation_energy_from_the_elements_in_mid_gap": {"VASP_eV": 2.21, "dft_eV": 2.12, "difference_as_percent": -4.1}, "search_by_charge": {"+4": "It found no state more than 0.05 eV lower.", "+3": "It found no state more than 0.05 eV lower.", "+2": "It found no state more than 0.05 eV lower.", "+1": "It found no state more than 0.05 eV lower."}}, "g0w0": {"method": "Our DFT code ran G₀W₀ from r²SCAN, without spin–orbit coupling, on the host's own cell, with a k-mesh of 4×4×4, and on the defect's closed shells, with the supercell's 54 sites and one k-point. A closed shell's quasiparticle gives the level with the atoms held, and our own code corrects that for the cell's size, taking its charge as a point. VASP's energy of the relaxation that follows is added where an electron leaves, and subtracted where one arrives. A level that takes several electrons at once is the mean of its steps. These levels weren't converged in the cell's size or checked against measurements, and a d or f level can depend strongly on the functional from which G₀W₀ starts.", "host's_gap_eV": 2.37, "levels": {"(+4/+3)": {"r²SCAN's_level_as_percent_of_HSE06's_gap": 5, "G₀W₀'s_level_above_its_valence_band_eV": 0.33, "as_percent_of_its_gap": 14, "steps": [{"from_charge": 4, "to_charge": 3, "G₀W₀'s_level_with_the_atoms_held_eV": 0.65, "r²SCAN's_relaxation_energy_eV": 0.36, "change_in_a_larger_supercell_eV": 0.04}]}}}}, "HSE06": {"method": {"name": "HSE06 supercell at one k-point, with the atoms relaxed from where r²SCAN left them after a search in PBEsol, and corrected for its size, with r²SCAN's changes of energy in a larger supercell of 128 atoms", "program": "Our DFT code, after the semilocal runs in VASP 6.6.1, with our own scripts for the search, the relaxations and the size correction", "known_error": "As it's run here, against 33 measured levels of 4d and 5d metals on a site (21 in Si or Ge), this method was 0.12 eV off on average, or 10% of the gap (32% at worst), and mostly too high, where guessing mid-gap is 26% off. Any that it didn't find in the gap (6) count as at its edge. That passed our mark. The tests of the method as it's run here weren't blind: the calculation, and our rules for which values count, were refined after results on those cases had been seen, though nothing was fitted to them."}, "values": {"host_band_gap_eV": 2.11, "stable_charges": [4, 3, 2, 1, 0], "further_charges_may_be_stable": true, "transition_levels": [{"charges": "+4/+3", "above_valence_band_eV": 0.09, "below_conduction_band_eV": 2.02}, {"charges": "+3/+2", "above_valence_band_eV": 0.31, "below_conduction_band_eV": 1.79}, {"charges": "+2/+1", "above_valence_band_eV": 1.79, "below_conduction_band_eV": 0.32}, {"charges": "+1/0", "above_valence_band_eV": null, "below_conduction_band_eV": null}], "capture_of_a_carrier": {"charge_before": 1, "captures": "hole", "zero_phonon_line_eV": 1.79, "relaxation_energy_eV": 0.5, "mean_phonon_energy_meV": 35, "huang_rhys_factor": 14.5, "classical_barrier_to_nonradiative_capture_eV": 0.83, "emission_peak_if_radiative_eV": 1.29, "emission_width_at_300_K_eV": 0.41}}}, "DD-RSH-CAM": {"method": {"name": "DD-RSH-CAM supercell at one k-point, with the atoms relaxed from where r²SCAN left them after a search in PBEsol, and corrected for its size, with r²SCAN's changes of energy in a larger supercell of 128 atoms", "program": "Our DFT code, after the semilocal runs in VASP 6.6.1, with our own scripts for the search, the relaxations and the size correction", "known_error": "As it's run here, against 31 measured levels of 4d and 5d metals on a site (21 in Si or Ge), this method was 0.17 eV off on average, or 13% of the gap (32% at worst), and mostly too high, where guessing mid-gap is 25% off. Any that it didn't find in the gap (6) count as at its edge. That passed our mark. It gave no value for 2 more. The tests of the method as it's run here weren't blind: the calculation, and our rules for which values count, were refined after results on those cases had been seen, though nothing was fitted to them."}, "values": {"host_band_gap_eV": 2.68, "stable_charges": [4, 3, 2, 1, 0], "further_charges_may_be_stable": true, "transition_levels": [{"charges": "+4/+3", "above_valence_band_eV": 0.25, "below_conduction_band_eV": 2.43}, {"charges": "+3/+2", "above_valence_band_eV": 0.46, "below_conduction_band_eV": 2.22}, {"charges": "+2/+1", "above_valence_band_eV": 2.07, "below_conduction_band_eV": 0.61}, {"charges": "+1/0", "above_valence_band_eV": null, "below_conduction_band_eV": null}], "capture_of_a_carrier": {"charge_before": 1, "captures": "hole", "zero_phonon_line_eV": 2.07, "relaxation_energy_eV": 0.59, "mean_phonon_energy_meV": 36, "huang_rhys_factor": 16.3, "classical_barrier_to_nonradiative_capture_eV": 0.94, "emission_peak_if_radiative_eV": 1.48, "emission_width_at_300_K_eV": 0.44}}}}, "formation_energy_from_the_elements_in_mid_gap": {"about": "The guest comes from its element at 0 K, and any atom that it replaces returns to its own, so no compound limits their chemical potentials. The Fermi level is in the middle of HSE06's gap, and each method has its own lowest charge there. The elements have r²SCAN's structures and magnetic orders in each method, but for weak moments and moves worth under 0.05 eV, and any change that r²SCAN found in a larger supercell is added in each. Unless it's noted otherwise, the r²SCAN and rev-vdW-DF2 values are VASP's, shifted by our DFT code's difference from it on single points in r²SCAN. The HSE06 value comes from the same code and supercells as its levels, with no dispersion forces. The rev-vdW-DF2 value comes from single points in VASP on r²SCAN's structures and spins, at each charge within 0.5 eV of the lowest in r²SCAN. HSE06's and rev-vdW-DF2's formation energies haven't been checked against measurements. HSE06's value rests on elemental W, and a hybrid is poorly suited to a metal with partly filled d bands.", "r²SCAN": {"program": "VASP, shifted towards our DFT code", "charge": 2, "energy_eV": 2.12}, "HSE06": {"program": "our DFT code", "charge": 2, "energy_eV": 2.2, "by_charge_with_fermi_level_at_valence_band_top_eV": {"+4": -0.31, "+3": -0.22, "+2": 0.09, "+1": 1.88}}, "rev-vdW-DF2": {"program": "VASP, shifted towards our DFT code", "charge": 2, "energy_eV": 2.26}, "agreement": {"on_the_sign": "they agree", "spread_eV": 0.14, "spread_as_percent_of_the_mean_size": 6}}, "explaining_quantities": {"about": "These are for the first supercell, and the charges that came out stable, except those whose energy is only an estimate. Each functional relaxes from the last one's structure, and stops once it's predicted to gain under 8 meV more (16 in r²SCAN, after its first step), so distances may be a few hundredths of an Å off its own minimum, or still the last one's. One k-point can split bonds that should be equal, by as much as 6% for a soft centre in a narrow gap, and so a splitting of that size doesn't show a real distortion. A guest's move off its site may be false too. Orbitals are Kohn–Sham ones at the supercell's one k-point, which misses the band edges, and count from that functional's own valence-band top with no correction for the cell's charge, so they aren't transition levels. The nearest atoms needn't all be bonded.", "host_band_edges_on_r²SCAN's_structure_with_the_mean_potentials_aligned": {"r²SCAN": {"valence_band_top_eV": 0.0, "conduction_band_bottom_eV": 1.53}, "HSE06": {"valence_band_top_eV": -0.39, "conduction_band_bottom_eV": 1.72}}, "host_static_permittivity_in_r²SCAN_principal_values": [9.1, 9.1, 9.1], "r²SCAN": {"moments_and_shares": "within VASP's atomic spheres", "nearest_atoms_of_the_replaced_atom_Å": {"S": [2.54, 2.54, 2.55, 2.55]}, "by_charge": {"+4": {"nearest_atoms_Å": {"S": [2.19, 2.19, 2.22, 2.22]}, "guest_off_its_site_Å": 0.02, "largest_move_of_a_host_atom_Å": 0.37, "the_cell's_moment_μB": 0, "highest_filled_orbital": {"eV": -0.19, "percent_on_the_guest": 1}, "lowest_empty_orbital": {"eV": 0.96, "percent_on_the_guest": 67}}, "+3": {"no_atom_moved_in_this_functional": true, "nearest_atoms_Å": {"S": [2.25, 2.25, 2.27, 2.27]}, "guest_off_its_site_Å": 0.04, "largest_move_of_a_host_atom_Å": 0.32, "the_cell's_moment_μB": 1, "moment_on_the_guest_μB": 0.74, "highest_filled_orbital": {"eV": 0.58, "percent_on_the_guest": 64}, "lowest_empty_orbital": {"eV": 0.92, "percent_on_the_guest": 68}}, "+2": {"no_atom_moved_in_this_functional": true, "nearest_atoms_Å": {"S": [2.3, 2.3, 2.31, 2.31]}, "guest_off_its_site_Å": 0.03, "largest_move_of_a_host_atom_Å": 0.26, "the_cell's_moment_μB": 2, "moment_on_the_guest_μB": 1.48, "highest_filled_orbital": {"eV": 0.61, "percent_on_the_guest": 65}, "lowest_empty_orbital": {"eV": 1.98, "percent_on_the_guest": 47}}, "+1": {"is_settled": false, "nearest_atoms_Å": {"S": [2.35, 2.35, 2.36, 2.36]}, "guest_off_its_site_Å": 0.05, "largest_move_of_a_host_atom_Å": 0.23, "the_cell's_moment_μB": 3, "moment_on_the_guest_μB": 2.08, "highest_filled_orbital": {"eV": 1.72, "percent_on_the_guest": 62}, "lowest_empty_orbital": {"eV": 2.28, "percent_on_the_guest": 17}}}}, "HSE06": {"moments_and_shares": "Hirshfeld's and Voronoi's, in our DFT code", "nearest_atoms_of_the_replaced_atom_Å": {"S": [2.54, 2.54, 2.55, 2.55]}, "by_charge": {"+4": {"nearest_atoms_Å": {"S": [2.19, 2.19, 2.22, 2.22]}, "guest_off_its_site_Å": 0.03, "largest_move_of_a_host_atom_Å": 0.38, "the_cell's_moment_μB": 0, "highest_filled_orbital": {"eV": -0.22, "percent_on_the_guest": 0}, "lowest_empty_orbital": {"eV": 1.66, "percent_on_the_guest": 44}}, "+3": {"nearest_atoms_Å": {"S": [2.24, 2.24, 2.26, 2.26]}, "guest_off_its_site_Å": 0.02, "largest_move_of_a_host_atom_Å": 0.32, "the_cell's_moment_μB": 1, "moment_on_the_guest_μB": 0.68, "highest_filled_orbital": {"eV": 0.55, "percent_on_the_guest": 41}, "lowest_empty_orbital": {"eV": 1.63, "percent_on_the_guest": 46}}, "+2": {"nearest_atoms_Å": {"S": [2.32, 2.32, 2.33, 2.33]}, "guest_off_its_site_Å": 0.02, "largest_move_of_a_host_atom_Å": 0.23, "the_cell's_moment_μB": 2, "moment_on_the_guest_μB": 1.44, "highest_filled_orbital": {"eV": 0.49, "percent_on_the_guest": 44}, "lowest_empty_orbital": {"eV": 2.58, "percent_on_the_guest": 31}}, "+1": {"nearest_atoms_Å": {"S": [2.38, 2.38, 2.39, 2.39]}, "guest_off_its_site_Å": 0.06, "largest_move_of_a_host_atom_Å": 0.21, "the_cell's_moment_μB": 3, "moment_on_the_guest_μB": 2.16, "highest_filled_orbital": {"eV": 1.67, "percent_on_the_guest": 48}, "lowest_empty_orbital": {"eV": 2.92, "percent_on_the_guest": 5}}}}, "DD-RSH-CAM": {"moments_and_shares": "Hirshfeld's and Voronoi's, in our DFT code", "nearest_atoms_of_the_replaced_atom_Å": {"S": [2.54, 2.54, 2.55, 2.55]}, "by_charge": {"+4": {"nearest_atoms_Å": {"S": [2.18, 2.19, 2.2, 2.21]}, "guest_off_its_site_Å": 0.05, "largest_move_of_a_host_atom_Å": 0.39, "the_cell's_moment_μB": 0, "highest_filled_orbital": {"eV": -0.24, "percent_on_the_guest": 0}, "lowest_empty_orbital": {"eV": 2.21, "percent_on_the_guest": 44}}, "+3": {"nearest_atoms_Å": {"S": [2.24, 2.25, 2.26, 2.26]}, "guest_off_its_site_Å": 0.03, "largest_move_of_a_host_atom_Å": 0.32, "the_cell's_moment_μB": 1, "moment_on_the_guest_μB": 0.72, "highest_filled_orbital": {"eV": 0.38, "percent_on_the_guest": 38}, "lowest_empty_orbital": {"eV": 2.15, "percent_on_the_guest": 46}}, "+2": {"nearest_atoms_Å": {"S": [2.32, 2.32, 2.33, 2.33]}, "guest_off_its_site_Å": 0.02, "largest_move_of_a_host_atom_Å": 0.24, "the_cell's_moment_μB": 2, "moment_on_the_guest_μB": 1.5, "highest_filled_orbital": {"eV": 0.3, "percent_on_the_guest": 39}, "lowest_empty_orbital": {"eV": 3.18, "percent_on_the_guest": 31}}, "+1": {"nearest_atoms_Å": {"S": [2.38, 2.38, 2.4, 2.41]}, "guest_off_its_site_Å": 0.07, "largest_move_of_a_host_atom_Å": 0.21, "the_cell's_moment_μB": 3, "moment_on_the_guest_μB": 2.26, "highest_filled_orbital": {"eV": 1.56, "percent_on_the_guest": 48}, "lowest_empty_orbital": {"eV": 3.54, "percent_on_the_guest": 20}}}}}, "structure": {"host": {"relaxed_in": "r²SCAN", "relaxed_by": "our DFT code", "cell": {"a": 5.878}, "sites": [["Cd", "4a", 0, 0, 0], ["S", "4c", 0.25, 0.25, 0.25]], "starting_structure": "a measured one from the Crystallography Open Database"}, "defect_in_r²SCAN": {"supercell_vectors_Å": [[-8.816, 0.0, 8.816], [0.0, 8.816, 8.816], [-8.816, 8.816, 0.0]], "the_16_nearest_atoms_from_the_guest_by_charge_Å": {"+4": [["S", -1.26, 1.27, -1.26], ["S", 1.26, 1.28, 1.26], ["S", 1.28, -1.27, -1.29], ["S", -1.29, -1.27, 1.28], ["Cd", 3.03, -3.01, 0.12], ["Cd", -3.04, -3.01, -0.12], ["Cd", -0.12, -3.01, -3.04], ["Cd", 0.12, -3.03, 3.04], ["Cd", -3.04, 0.15, 3.04], ["Cd", 3.05, 0.14, -3.05], ["Cd", 3.06, -0.11, 3.06], ["Cd", -3.08, -0.11, -3.08], ["Cd", 0.13, 3.09, -3.07], ["Cd", 3.07, 3.1, -0.14], ["Cd", -0.14, 3.1, 3.07], ["Cd", -3.1, 3.11, 0.14]], "+3": [["S", -1.32, 1.31, -1.27], ["S", 1.31, 1.32, 1.27], ["S", 1.35, -1.28, -1.3], ["S", -1.36, -1.28, 1.29], ["Cd", 2.99, -2.97, 0.09], ["Cd", -3.0, -2.97, -0.1], ["Cd", 0.09, -2.98, 3.01], ["Cd", -0.1, -2.98, -3.02], ["Cd", -3.0, 0.13, 3.0], ["Cd", 3.0, 0.12, -3.01], ["Cd", 3.01, -0.07, 3.01], ["Cd", 3.01, 3.04, -0.11], ["Cd", -3.03, -0.07, -3.03], ["Cd", -3.02, 3.05, 0.1], ["Cd", -0.13, 3.09, 3.05], ["Cd", 0.12, 3.08, -3.06]], "+2": [["S", -1.32, 1.35, -1.32], ["S", 1.32, 1.35, 1.32], ["S", 1.34, -1.32, -1.34], ["S", -1.34, -1.32, 1.34], ["Cd", 2.97, -2.94, 0.06], ["Cd", -2.97, -2.94, -0.06], ["Cd", -0.06, -2.94, -2.98], ["Cd", 0.06, -2.95, 2.98], ["Cd", -2.97, 0.09, 2.97], ["Cd", 2.97, -0.03, 2.97], ["Cd", 2.97, 0.09, -2.98], ["Cd", -2.99, -0.03, -2.98], ["Cd", 2.97, 3.01, -0.07], ["Cd", 0.06, 3.01, -2.98], ["Cd", -0.07, 3.01, 2.97], ["Cd", -2.98, 3.01, 0.07]], "+1, not settled": [["S", 1.34, -1.4, -1.33], ["S", -1.32, -1.41, 1.35], ["S", 1.41, 1.25, 1.42], ["S", -1.41, 1.27, -1.41], ["Cd", 2.96, 2.89, -0.01], ["Cd", -2.96, 2.89, 0.02], ["Cd", -0.01, 2.89, 2.97], ["Cd", 0.02, 2.89, -2.97], ["Cd", -2.94, -0.03, 2.95], ["Cd", 2.95, -0.03, -2.94], ["Cd", -2.94, -2.99, -0.03], ["Cd", -0.02, -2.99, -2.95], ["Cd", 2.96, -3.0, 0.03], ["Cd", 0.03, -3.0, 2.96], ["Cd", -2.98, -0.09, -2.99], ["Cd", 2.99, -0.09, 2.99]]}}}, "notes": {"on all the methods": ["Charges from +4 to −2 were calculated, in a supercell of 54 atoms whose images lie 12.5 Å apart. There, at one mean-value k-point, away from Γ, VASP relaxed 50 defect structures with PBEsol, and then, with r²SCAN, the best at each charge that the defect held. A relaxation stops, often at its first step in the second functional, once it is predicted to gain under 4 meV more in the first or 8 meV in the second (16 after its first step), and that gain is counted. One that runs out of steps may have up to 50 meV left. The size correction (after Kumagai and Oba) uses a static permittivity of 9.1. Of the structures in PBEsol, 20 began from random distortions, at charges of +4, +3, +2, +1 and 0. Where PBEsol left other forms near the best there, the lowest few were relaxed in r²SCAN too. That stage found no clearly lower state that is counted.", "Only the nearest neighbours are listed, so longer bonds may be left out.", "Every value leaves out spin–orbit coupling, which in r²SCAN narrows the host's gap by 0.02 eV (1%). It is strong in the 5d shell of W, so any level or spin that involves that shell is less sure.", "The host was relaxed with its symmetry kept. On a coarser k-mesh that both codes took, VASP's gap with the supercell's PAW files differs from our DFT code's in HSE06 by −0.006 eV (−0.3%), and in DD-RSH-CAM by +0.008 eV (+0.3%).", "DD-RSH-CAM's share of exact exchange comes from the electronic permittivity in r²SCAN, and wasn't made self-consistent. Fitted to the screening in the random-phase approximation on r²SCAN's bands, its inverse range is 1.23 Å⁻¹.", "The search can still miss a lower structure. In 91 settled defects of a random sample, twelve further random starting structures at each charge that they held lowered the least energy at some Fermi level by over 0.1 eV in 11, in r²SCAN's first supercell. The median of those falls was 0.4 eV (17% of the gap), and the largest 1.9 eV. Counting unstable charges too, 27 of 424 states fell by over 0.1 eV. This record's values include no such further random structures.", "To scale any error here, 0.1 eV is 4.7% of this crystal's gap in HSE06. The tests and other runs of ours that the methods' notes cite mostly used earlier builds of the programs."], "on r²SCAN": ["Aligned by the mean electrostatic potential, HSE06's valence-band top lies 0.39 eV below r²SCAN's, and its conduction-band bottom 0.19 eV above r²SCAN's, whose gap is 1.53 eV with the supercell's settings. Unless it is said below, a deep level stays put while those edges move, so its depth changes by that edge's shift.", "With r²SCAN, VASP also relaxed the states that are stable or nearly so in a larger supercell, of 128 atoms whose images lie 16.6 Å apart, and corrected them likewise. That changed their energies by −0.05 eV at +4, −0.01 eV at +3, 0.00 eV at +2 and +0.06 eV at +1. The results include those changes, while the structures and the relaxation that follows a capture are the first cell's. Any other charge takes the change of the nearest one that was repeated.", "The level (+1/0) isn't given: a further electron may well be held like the one before it, but this method can't show how deeply. It isn't known whether the defect can turn negative.", "At a charge of +4, it has 4 S at 2.19 to 2.22 Å, where Cd had 4 S at 2.55 Å. At a charge of +3, with one unpaired electron and 89% of the atoms' spin on one W, it has 4 S at 2.26 Å, where Cd had 4 S at 2.55 Å. At a charge of +2, with two unpaired electrons and 89% of the atoms' spin on one W, it has 4 S at 2.30 Å, where Cd had 4 S at 2.55 Å. At a charge of +1, with three unpaired electrons and 85% of the atoms' spin on one W, it has 4 S at 2.36 Å, where Cd had 4 S at 2.55 Å.", "Of that relaxation, 0.06 eV is the correction for the cell's size, mostly for the ions' polarisation beyond it. The motion and its forces are only those within the cell. By the forces that set off that motion, the phonons' mean energy is 33 meV, and so the Huang–Rhys factor is 12. That makes the band 0.27 eV wide at half its height in the cold, and 0.36 eV at 300 K. The two states' parabolas cross 1.2 eV up, which is the classical barrier to capture without light. Any error in HSE06's gap passes into these energies. Stiff modes rule the phonons' mean energy, so the Huang–Rhys factor is a lower bound. This isn't the light of a transition within W's own d or f shells, which wasn't calculated. In our tests of an earlier version of this method in GaN, emission peaks were 0.15 to 0.9 eV too low, or 4 to 26% of its gap.", "Where W has a partly filled d or f shell, its levels are less sure, since r²SCAN misplaces such a shell. The spin isn't settled, since in the first supercell, with one unpaired electron the charge of +1 lies only about 0.06 eV higher than with three. That near the valence-band top, and at so high a charge, (+4/+3) may not lie in the gap at all, given the error of the correction for the cell's size.", "These further numbers aren't settled. By r²SCAN's own states, at +4, +3, +2, +1, 0, −1 and −2, (+1/0) lies 0.32 eV inside the conduction band.", "These numbers aren't settled, and are only for information. With the Fermi level at the valence-band top, the formation energy came out at 3.65 eV or less at a charge of 0. A bound isn't a run's energy, but that of the next charge with a weakly bound carrier added.", "With the Fermi level at the valence-band top, the formation energy is 7.16 eV at a charge of −1 and 10.27 eV at −2. By these runs those charges are never stable, and in a larger cell the defect may not keep them.", "With the Fermi level less than 0.20 eV above the valence-band top its energy is below zero, so it would form until it had pushed the Fermi level back.", "The size correction reaches 2.8 eV in the first supercell, so the energy at a charge of +4 and +3 is less sure. The level (+4/+3) lies inside r²SCAN's own valence band, and would leave the gap if it moved with that edge to HSE06's. The level (+3/+2) lies inside r²SCAN's own valence band, and would leave the gap if it moved with that edge to HSE06's. The charge +3 is stable by only 0.12 eV, which is within this method's error, so it may not be stable at all.", "The chemical potentials rest on energies at 0 K in r²SCAN, by our DFT code, of the elements, the host and any competing phases, each relaxed within its symmetry and searched for lower magnetic states in small cells. Those phases were picked from lists of known and predicted crystals by earlier calculations and learned potentials' estimates, so one may have been missed. Unmeasured cells that seem to be only the host with a little of the guest weren't counted."], "on HSE06": ["Our DFT code then relaxed the perfect cell and eleven of the defect's structures in HSE06, on the same lattice. The perfect cell's atoms hardly moved. The valence-band top is the perfect cell's highest level, moved by HSE06's step from its k-point to the true top, and the gap of 2.1 eV is HSE06's by our DFT code.", "At each structure's end our DFT code searched for a lower electronic state, with the net spin free. The atoms were held in that search, so it can miss a state that is lower only once they have moved. For the states that count it found none more than 0.03 eV lower.", "With r²SCAN, VASP also relaxed the states that are stable or nearly so in a larger supercell, of 128 atoms whose images lie 16.6 Å apart, and corrected them likewise. That changed their energies by −0.05 eV at +4, −0.01 eV at +3, 0.00 eV at +2 and +0.06 eV at +1. HSE06 wasn't run in that cell, and its energies at those charges are given the same changes. Any other charge takes the change of the nearest one that was repeated.", "As the Fermi level rises through the gap, the defect's charge goes from +4 to +3, then +2, then +1, then 0. (+4/+3) lies 0.09 eV above the valence-band top and 2.02 eV below the conduction-band bottom. (+3/+2) lies 0.31 eV above the valence-band top and 1.79 eV below the conduction-band bottom. (+2/+1) lies 1.79 eV above the valence-band top and 0.32 eV below the conduction-band bottom. (+1/0) isn't settled: at a charge of 0, a further electron may well be held like the one before it, but this method can't show by how much. It isn't known whether the defect can turn negative.", "Counting from the valence-band top, the study from r²SCAN's energies, in the same gap, has (+4/+3) at 0.11 eV; (+3/+2) at 0.34 eV; (+2/+1) at 1.82 eV; (+1/0) not settled.", "At a charge of +4, it has 4 S at 2.19 to 2.22 Å, where Cd had 4 S at 2.55 Å. At a charge of +3, with one unpaired electron and 68% of the atoms' spin on one W, it has 4 S at 2.24 to 2.26 Å, where Cd had 4 S at 2.55 Å. At a charge of +2, with two unpaired electrons and 72% of the atoms' spin on one W, it has 4 S at 2.33 Å, where Cd had 4 S at 2.55 Å. At a charge of +1, with three unpaired electrons and 72% of the atoms' spin on one W, it has 4 S at 2.38 Å, where Cd had 4 S at 2.55 Å.", "In HSE06 some of the charge is in a band at a charge of −1 and −2, so those are left out.", "The defect's own relaxation in HSE06 gained 0.02 eV at +4, 0.01 eV at +3, 0.01 eV at +2, 0.02 eV at +1 and 0.04 eV at 0.", "At a charge of +1 the defect can capture a hole from the valence-band top, which frees 1.79 eV. The atoms then move, by 3.0 amu^½ Å in mass-weighted distance, and give 0.50 eV to phonons, so the emission peaks at 1.29 eV. Of that relaxation, 0.17 eV is the correction for the cell's size, mostly for the ions' polarisation beyond it. The motion and its forces are only those within the cell. By the forces that set off that motion, the phonons' mean energy is 35 meV, and so the Huang–Rhys factor is 14. That makes the band 0.31 eV wide at half its height in the cold, and 0.41 eV at 300 K. The two states' parabolas cross 0.83 eV up, which is the classical barrier to capture without light. Any error in HSE06's gap passes into these energies. Stiff modes rule the phonons' mean energy, so the Huang–Rhys factor is a lower bound. This isn't the light of a transition within W's own d or f shells, which wasn't calculated. This hybrid's light, as it's calculated here, wasn't checked against measurement.", "Where W has a partly filled d or f shell, its levels are less sure, since its starting structures and spins come from semilocal functionals, and a hybrid too can misplace such a shell. That near the valence-band top, and at so high a charge, (+4/+3) may not lie in the gap at all, given the error of the correction for the cell's size.", "These further numbers aren't settled. By HSE06's own states, at +4, +3, +2, +1, 0, −1 and −2, (+1/0) lies 0.31 eV inside the conduction band.", "The charge +3 is stable by only 0.11 eV, which is within this method's error, so it may not be stable at all."], "on DD-RSH-CAM": ["Our DFT code then relaxed the perfect cell and eleven of the defect's structures in DD-RSH-CAM, on the same lattice. The perfect cell's atoms hardly moved. The valence-band top is the perfect cell's highest level, moved by DD-RSH-CAM's step from its k-point to the true top, and the gap of 2.7 eV is DD-RSH-CAM's by our DFT code. DD-RSH-CAM's share of exact exchange falls from 100% at short range to 18% at long range, which is the inverse of the crystal's electronic permittivity, and is half way between at 0.4 Å.", "At each structure's end our DFT code searched for a lower electronic state, with the net spin free. The atoms were held in that search, so it can miss a state that is lower only once they have moved. For the states that count it found none more than 0.03 eV lower.", "With r²SCAN, VASP also relaxed the states that are stable or nearly so in a larger supercell, of 128 atoms whose images lie 16.6 Å apart, and corrected them likewise. That changed their energies by −0.05 eV at +4, −0.01 eV at +3, 0.00 eV at +2 and +0.06 eV at +1. DD-RSH-CAM wasn't run in that cell, and its energies at those charges are given the same changes. Any other charge takes the change of the nearest one that was repeated.", "As the Fermi level rises through the gap, the defect's charge goes from +4 to +3, then +2, then +1, then 0. (+4/+3) lies 0.25 eV above the valence-band top and 2.43 eV below the conduction-band bottom. (+3/+2) lies 0.46 eV above the valence-band top and 2.22 eV below the conduction-band bottom. (+2/+1) lies 2.07 eV above the valence-band top and 0.61 eV below the conduction-band bottom. (+1/0) isn't settled: at a charge of 0, a further electron may well be held like the one before it, but this method can't show by how much. It isn't known whether the defect can turn negative.", "Counting from the valence-band top, the study from r²SCAN's energies, in HSE06's gap of 2.1 eV, has (+4/+3) at 0.11 eV; (+3/+2) at 0.34 eV; (+2/+1) at 1.82 eV; (+1/0) not settled.", "At a charge of +4, it has 4 S at 2.20 Å, where Cd had 4 S at 2.55 Å. At a charge of +3, with one unpaired electron and 72% of the atoms' spin on one W, it has 4 S at 2.25 Å, where Cd had 4 S at 2.55 Å. At a charge of +2, with two unpaired electrons and 75% of the atoms' spin on one W, it has 4 S at 2.32 Å, where Cd had 4 S at 2.55 Å. At a charge of +1, with three unpaired electrons and 75% of the atoms' spin on one W, it has 4 S at 2.39 Å, where Cd had 4 S at 2.55 Å.", "In DD-RSH-CAM some of the charge is in a band at a charge of −1 and −2, so those are left out.", "The defect's own relaxation in DD-RSH-CAM gained 0.01 eV at +4, 0.01 eV at +3, 0.01 eV at +2, 0.03 eV at +1 and 0.08 eV at 0.", "At a charge of +1 the defect can capture a hole from the valence-band top, which frees 2.07 eV. The atoms then move, by 3.1 amu^½ Å in mass-weighted distance, and give 0.59 eV to phonons, so the emission peaks at 1.48 eV. Of that relaxation, 0.17 eV is the correction for the cell's size, mostly for the ions' polarisation beyond it. The motion and its forces are only those within the cell. By the forces that set off that motion, the phonons' mean energy is 36 meV, and so the Huang–Rhys factor is 16. That makes the band 0.34 eV wide at half its height in the cold, and 0.44 eV at 300 K. The two states' parabolas cross 0.94 eV up, which is the classical barrier to capture without light. Any error in DD-RSH-CAM's gap passes into these energies. Stiff modes rule the phonons' mean energy, so the Huang–Rhys factor is a lower bound. This isn't the light of a transition within W's own d or f shells, which wasn't calculated. This hybrid's light, as it's calculated here, wasn't checked against measurement.", "Where W has a partly filled d or f shell, its levels are less sure, since its starting structures and spins come from semilocal functionals, and a hybrid too can misplace such a shell. That near the valence-band top, and at so high a charge, (+4/+3) may not lie in the gap at all, given the error of the correction for the cell's size.", "These further numbers aren't settled. By DD-RSH-CAM's own states, at +4, +3, +2, +1, 0, −1 and −2, (+1/0) lies 0.07 eV inside the conduction band.", "The charge +3 is stable by only 0.11 eV, which is within this method's error, so it may not be stable at all."]}, "run_times": ["HSE06 single point, with a search for lower states, in our DFT code, 2 runs (54 atoms): 259 to 424 s each on 8 vCPUs (AMD EPYC, Intel Xeon).", "HSE06 relaxation, with a search for lower states, in our DFT code, 12 runs (54 atoms): 117 to 2,494 s each on 8 vCPUs (AMD EPYC, Intel Xeon).", "HSE06 band edges of the host in our DFT code (2 atoms): 27 s on 16 vCPUs (Intel Xeon).", "DD-RSH-CAM single point, with a search for lower states, in our DFT code, 2 runs (54 atoms): 482 to 1,070 s each on 8 vCPUs (Intel Xeon).", "DD-RSH-CAM relaxation, with a search for lower states, in our DFT code, 12 runs (54 atoms): 222 to 7,715 s each on 8 vCPUs (AMD EPYC, Intel Xeon).", "DD-RSH-CAM band edges of the host in our DFT code (2 atoms): 34 s on 16 vCPUs (Intel Xeon).", "HSE06 single point of a reference in our DFT code, 2 runs (1 to 2 atoms): 14 to 24 s each on 8 vCPUs (AMD EPYC).", "r²SCAN single point, with a search for lower states, in our DFT code, 5 runs (54 atoms): 43 to 320 s each on 8 vCPUs (AMD EPYC, Intel Xeon).", "r²SCAN single point of a reference in our DFT code, 2 runs (1 to 2 atoms): 4 to 5 s each on 8 vCPUs (AMD EPYC).", "G₀W₀ of the host in our DFT code (2 atoms): 7 s on 16 vCPUs (AMD EPYC).", "G₀W₀ of a doped supercell in our DFT code (54 atoms): 119 s on 16 vCPUs (Intel Xeon)."]}